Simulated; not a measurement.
{"defect": "a vacancy of Si", "passivant": "3 H", "place": "3.4 Å into the Si from interface 1, the (001) interface of Si₀.₇₅Ge₀.₂₅ under Si", "stack": "Si₀.₇₅Ge₀.₂₅ on Si(001)", "series": ["H at one Si vacancy (at Si145, a vacancy of Si) in a stack of Si₀.₇₅Ge₀.₂₅ on Si(001), by the number of passivating atoms"], "model": "The clean cell has 240 atoms and is 12.2 × 12.2 Å in the plane. It repeats 17 Å of Si₀.₇₅Ge₀.₂₅ and 16 Å of Si, with no vacuum. The cell is a coherent (001) superlattice of 17 Å of Si₀.₇₅Ge₀.₂₅ and 16 Å of Si, with Si's r²SCAN lattice constant in the plane (a = 5.444 Å). The Si₀.₇₅Ge₀.₂₅ is compressed by 0.9%. The alloy is quasi-random, with nearly its mean composition in each plane, and its band edges are those of a small cell that was chosen to match larger random ones'. It was built from the ideal lattices, and r²SCAN relaxed its atoms and, with the alloy ordered, its period.", "method": "Plane-wave PAW DFT in our DFT code, with waves that fade out about a cutoff of 510 eV and end at 561, the one k-point (¼, ¼, ¼) and 0.01 eV of Gaussian smearing. The meta-GGA r²SCAN and the screened hybrid HSE06 each relaxed all the atoms, at a fixed lattice. The learned potential PET-MAD, which knows no charge, relaxed 64 starts of the bare defect and 56 with the passivant, and proposed their forms. Rough neutral single points, and then the relaxed states' orbitals, suggested which charges could be stable with the Fermi level between about -0.3 and 1.1 eV on HSE06's scale below. No charge past ±4 was tried, nor past ±2 in a cell that differs from the clean one only by an O atom or an added H. r²SCAN relaxed the likeliest forms, and any that were built by rule, with the charge +2, +1, 0, −1, −2, −3 or −4 when bare and +1, 0 or −1 with the passivant. In each charge that the bare defect or the passivated one held, it also relaxed any new form among the lowest two that another learned potential found from those forms and 32 or more distortions. For the bare and the passivated defect that search had two rounds, whose starts and forms are counted together, repeats included. The second had more and other distortions, and handed up to twice as many forms to r²SCAN. HSE06 relaxed the lowest of them, and further starts. Each charge's lowest state was then solved again with a free spin and a search for lower electronic states. A charge counts only if it stays at the defect, and its periodic images are removed by this study's own solution of Komsa and Pasquarello's model for layered dielectrics. The single points are only of the charges that HSE06 holds. So small a cell can't show a shallow level. A layer's band edges are calculated apart, in the same functional on a k-mesh, and lined up by the potential at its inner atoms. They are the bulk material's, and lack a thin layer's confinement, though a monolayer's are those of the lone sheet. A crystal's have r²SCAN's shift from spin–orbit coupling, which nothing else has, and a glass's lie in the tails of its bands. No energy has vibrations or temperature.", "known_errors": "Against 10 measured activation energies of H₂'s reaction with dangling bonds and of the H's loss, with zero-point terms, HSE06 was 0.35 eV off on average (16% of their size). That missed our marks, but beat predicting no change between like cases. The others' mean misses were: HISS 0.36 eV (17%), r²SCAN 0.39 eV (18%). At the Si and Ge of a channel, its barriers counted from H₂ in the gas were on average 0.33 eV too low (21%), and its energies to free an H atom 0.48 eV too high (18%). Some of the measured barriers count from H₂ dissolved in the oxide, which could move that first error by 0.1 eV (6%) either way. Those are all in Si, SiGe, SiC or SiO₂, and no other material's, passivant's or step's energy was checked. r²SCAN's anharmonic X–H stretches were on average 2.6% from 12 measured ones, some of them on free surfaces. That failed our check, as it did no better between like cases than predicting no change. Against 10 measured levels of dangling bonds at Si and SiC under SiO₂, HSE06 was 0.58 eV off on average (28% of the gap). That failed our check, as it did no better between like cases than predicting no change. On Si its +1/0 levels were on average 0.31 eV too low (28%), and its 0/−1 levels 0.13 eV too high (12%). On SiC those of a C adatom over a second-layer C, which may not be the measured centre, were 2.01 eV too high (62%). Against 46 measured levels of main-group defects in bulk crystals, placed in the middle of such stacks' channels, HSE06 gave a value for 43, and was 0.13 eV off on average (7% of the gap). That missed our marks, but beat predicting no change between like cases. Against 24 measured levels of transition metals placed likewise, HSE06 was 0.18 eV off on average (13% of the gap). That passed our check. Against 7 measured valence offsets of heterojunctions, HSE06 was 0.12 eV off on average (23% of their size). That missed our marks, but beat predicting no change between like cases. HSE06's isotropic hyperfine couplings were a median of 22% from 9 measured ones. That missed our marks, but beat predicting no change between like cases. This stack's HSE06 barrier for holes from Si₀.₇₅Ge₀.₂₅ into Si, as a mean over its interfaces, is 0.04 eV (21%) over the median of 4 laboratories' measurements. A 4×4 k-mesh moved r²SCAN's formation energies of seven defects by up to 0.03 eV (about 1%) in a stack on Si that is 12 Å wide, and a Si vacancy's by 0.18 eV (about 5%) in one of 11 Å. The search for forms had one round unless the method says two, and it can miss a lower one, above all in a glass. After one round, a harder search put some charge over 0.1 eV lower in r²SCAN in 18 of 70 random defects, by 0.55 eV on average (19% of those formation energies) and up to 1.3. After two, a third round did so in 8 of 50 others, by 0.47 eV on average (23% of those formation energies) and up to 1.0. A state with fewer than two unpaired electrons had our DFT code's light search for lower electronic states, and its standard one lowered none of 180 such states. In 139 defects, VASP's r²SCAN levels on the same structures differed by 0.02 eV on average (0.8% of the first layer's HSE06 gap). In 73 cases drawn at random, a wider search from another seed found a passivated form over 0.1 eV lower in r²SCAN for 21, by up to 3.44 eV (74% of its binding energy). In 69 cases, VASP's r²SCAN binding energy on the same structures differed by 0.03 eV on average (0.5%).", "notes": ["The lone interstitial: In HSE06's charge +1 it brings the new bonds Si188–H241 and Si199–H241. In HSE06's charge −1 it brings the new bond Si199–H241.", "At a level outside the gap of Si₀.₇₅Ge₀.₂₅, one of the two charges would in time give its carrier to those bands. It stays at the defect here, since this thin cell's gap is wider or its own atoms hold it.", "Bare: In r²SCAN charge 0 lies 0.11 eV lower, by its relaxation alone, once the defect has moved to a site nearby, which isn't counted here."], "conventions": "Edges, levels and orbitals count from each functional's own valence edge of Si₀.₇₅Ge₀.₂₅, where that layer comes nearest to the bare defect, though a lone interstitial inside that layer counts from the edge at its own place. A built-in field makes that edge vary with depth, which moves any energy that changes the charge. A binding energy is what it takes to remove the passivant, and a reaction energy is negative where passivation gives energy off. An energy at an edge or at mid-gap has the Fermi level there in Si₀.₇₅Ge₀.₂₅, and each defect in its lowest held charge. Atoms keep their numbers in the clean stack, added ones follow those, and z runs across the layers. Each near atom is at its periodic image nearest the defect, so a bond may cross the cell's edge. An IAO charge is an atom's charge in our DFT code's intrinsic atomic orbitals.", "band_edges_eV": {"HSE06": {"Si₀.₇₅Ge₀.₂₅": {"valence": 0.0, "conduction": 0.91}, "Si": {"valence": -0.26, "conduction": 0.86}}, "HISS": {"Si₀.₇₅Ge₀.₂₅": {"valence": 0.0, "conduction": 1.17}, "Si": {"valence": -0.28, "conduction": 1.12}}, "TASK": {"Si₀.₇₅Ge₀.₂₅": {"valence": 0.0, "conduction": 0.83}, "Si": {"valence": -0.25, "conduction": 0.75}}, "r²SCAN": {"Si₀.₇₅Ge₀.₂₅": {"valence": 0.0, "conduction": 0.57}, "Si": {"valence": -0.24, "conduction": 0.52}}, "G₀W₀ from HSE06, in the bulk crystal, on HSE06's scale, with no like correction to the defect's levels": {"known_error": "G₀W₀'s edges aren't shown to be better than the hybrids'. It has no vertex terms or vibrations, its gap of Si is 1.41 eV, or 26% over the 1.12 measured at room temperature, and a start from r²SCAN made seven crystals' gaps 6 to 15% narrower.", "Si₀.₇₅Ge₀.₂₅": {"valence": -0.55, "conduction": 0.62}, "Si": {"valence": -0.81, "conduction": 0.6}}}, "binding_energy_eV": {"against 3 free H atoms": {"with both in charge +1": {"HSE06": 9.13, "HISS": 9.59, "r²SCAN": 9.11}, "with both in charge 0": {"HSE06": 9.11, "HISS": 9.81, "r²SCAN": 9.18}, "with both in charge −1": {"HSE06": 8.91, "HISS": 9.46, "r²SCAN": 8.98}, "at the valence edge": {"HSE06": 9.11, "HISS": 9.61, "r²SCAN": 9.18}, "at mid-gap": {"HSE06": 9.11, "HISS": 9.81, "r²SCAN": 9.17}, "at the conduction edge": {"HSE06": 8.6, "HISS": 9.22, "r²SCAN": 8.81}}, "against 3 separate atoms of interstitial H, as found at one place 6.8 Å into the Si": {"at the valence edge, where HSE06 gives that the charge +1": {"HSE06": 5.71, "r²SCAN": 6.14}, "at mid-gap, where HSE06 gives that the charge +1": {"HSE06": 7.08, "r²SCAN": 6.98}, "at the conduction edge, where HSE06 gives that the charge −1": {"HSE06": 5.56, "r²SCAN": 5.87}}}, "reaction_energy_at_mid-gap_eV": {"exchanging atoms with H₂ molecules": {"HSE06": -2.31, "HISS": -3.03, "r²SCAN": -2.16}}, "effect on the gap of Si₀.₇₅Ge₀.₂₅": {"bare, it has a deep level in the gap; with the passivant, it has a deep level in the gap": ["HSE06", "HISS", "TASK", "r²SCAN"]}, "lowest_held_charges_as_the_Fermi_level_rises_through_that_gap": {"bare": {"HSE06": ["0", "−1", "−2"], "HISS": ["+1", "0", "−1", "−2"], "TASK": ["0", "−1", "−2"], "r²SCAN": ["0", "−1", "−2"]}, "passivated": {"HSE06": ["0", "−1"], "HISS": ["0", "−1"], "TASK": ["0", "−1"], "r²SCAN": ["0", "−1"]}}, "charge_transition_levels_eV": {"bare": {"+2/+1": {"HSE06": -0.16, "HISS": -0.09, "TASK": -0.32, "r²SCAN": -0.26}, "+1/0": {"HSE06": -0.1, "HISS": 0.2, "TASK": -0.24, "r²SCAN": -0.16}, "0/−1": {"HSE06": 0.47, "HISS": 0.61, "TASK": 0.36, "r²SCAN": 0.27}, "−1/−2": {"HSE06": 0.61, "HISS": 0.93, "TASK": 0.42, "r²SCAN": 0.4}}, "passivated": {"+1/0": {"HSE06": -0.08, "HISS": -0.02, "TASK": -0.23, "r²SCAN": -0.23}, "0/−1": {"HSE06": 0.66, "HISS": 0.96, "TASK": 0.63, "r²SCAN": 0.47}}}, "agreement_of_the_functionals": {"spread_of_the_binding_energy_at_mid-gap": "0.70 eV, or 8% of HSE06's binding energy", "all_give_the_reaction_with_the_elements_one_sign": true}, "bare_at_mid-gap_in_HSE06": [{"charge": "0", "net_spin_moment_mu_B": 0, "atoms": [{"atom": "Si135", "bonds_angstrom": {"Si147": 2.358, "Si128": 2.362, "Si124": 2.501}, "bond_angles_degrees": [99.1, 100.5, 107.5], "iao_charge": -0.02, "iao_charge_in_the_clean_stack": 0.0}, {"atom": "Si160", "bonds_angstrom": {"Si170": 2.355, "Si149": 2.356, "Si164": 2.492}, "bond_angles_degrees": [100.0, 100.1, 107.6], "iao_charge": -0.03, "iao_charge_in_the_clean_stack": 0.0}, {"atom": "Si155", "bonds_angstrom": {"Si168": 2.355, "Si148": 2.357, "Si165": 2.493}, "bond_angles_degrees": [99.9, 100.1, 107.5], "iao_charge": -0.03, "iao_charge_in_the_clean_stack": 0.0}, {"atom": "Si140", "bonds_angstrom": {"Si150": 2.354, "Si130": 2.355, "Si125": 2.508}, "bond_angles_degrees": [100.1, 101.2, 106.8], "iao_charge": -0.02, "iao_charge_in_the_clean_stack": 0.0}], "distances_across_the_defect_angstrom": {"Si135–Si155": 2.97, "Si160–Si140": 2.99, "Si135–Si160": 3.52, "Si135–Si140": 3.52, "Si155–Si140": 3.53, "Si160–Si155": 3.55}, "largest_move_of_a_host_atom_angstrom": {"within 5 Å": 0.45, "beyond": 0.17}, "localised_orbitals": [{"eV": 0.7, "spin": "both", "filling": 0.0, "share_on_the_near_atoms": 0.63, "largest_shares": {"Si140": 0.14, "Si160": 0.13, "Si135": 0.06, "Si155": 0.06}}, {"eV": 0.74, "spin": "both", "filling": 0.0, "share_on_the_near_atoms": 0.62, "largest_shares": {"Si135": 0.14, "Si155": 0.13, "Si140": 0.06, "Si160": 0.05}}], "included_correction_for_periodic_images_eV": 0.0}], "passivated_in_HSE06": [{"charge": "+1", "net_spin_moment_mu_B": 0, "atoms": [{"atom": "H241", "bonds_angstrom": {"Si160": 1.482}, "iao_charge": -0.1}, {"atom": "H242", "bonds_angstrom": {"Si155": 1.483}, "iao_charge": -0.1}, {"atom": "H243", "bonds_angstrom": {"Si140": 1.484}, "iao_charge": -0.09}, {"atom": "Si135", "bonds_angstrom": {"Si124": 2.32, "Si128": 2.321, "Si147": 2.323}, "bond_angles_degrees": [117.2, 117.4, 117.6], "iao_charge": 0.2, "iao_charge_in_the_clean_stack": 0.0}, {"atom": "Si160", "bonds_angstrom": {"H241": 1.482, "Si149": 2.334, "Si164": 2.336, "Si170": 2.354}, "bond_angles_degrees": [103.8, 104.6, 111.1, 111.2, 111.3, 114.3], "iao_charge": 0.1, "iao_charge_in_the_clean_stack": 0.0}, {"atom": "Si155", "bonds_angstrom": {"H242": 1.483, "Si148": 2.334, "Si168": 2.336, "Si165": 2.358}, "bond_angles_degrees": [103.8, 104.4, 111.2, 111.3, 111.4, 114.2], "iao_charge": 0.1, "iao_charge_in_the_clean_stack": 0.0}, {"atom": "Si140", "bonds_angstrom": {"H243": 1.484, "Si130": 2.331, "Si125": 2.34, "Si150": 2.354}, "bond_angles_degrees": [103.6, 104.1, 110.0, 111.8, 111.9, 115.1], "iao_charge": 0.1, "iao_charge_in_the_clean_stack": 0.0}], "distances_across_the_defect_angstrom": {"Si160–Si155": 4.14, "Si155–Si140": 4.16, "Si160–Si140": 4.17, "Si135–Si155": 4.26, "Si135–Si160": 4.27, "Si135–Si140": 4.27}, "new_bonds_angstrom": {"Si140–H243": 1.48, "Si155–H242": 1.48, "Si160–H241": 1.48}, "largest_move_of_a_host_atom_angstrom": {"within 5 Å": 0.39, "beyond": 0.04}, "localised_orbitals": [{"eV": 0.16, "spin": "both", "filling": 0.0, "share_on_the_near_atoms": 0.62, "largest_shares": {"Si135": 0.35}}], "included_correction_for_periodic_images_eV": 0.05}, {"charge": "0", "net_spin_moment_mu_B": 1, "atoms": [{"atom": "H241", "bonds_angstrom": {"Si160": 1.479}, "iao_charge": -0.09}, {"atom": "H242", "bonds_angstrom": {"Si155": 1.48}, "iao_charge": -0.09}, {"atom": "H243", "bonds_angstrom": {"Si140": 1.481}, "iao_charge": -0.09}, {"atom": "Si135", "bonds_angstrom": {"Si124": 2.333, "Si128": 2.335, "Si147": 2.336}, "bond_angles_degrees": [111.8, 112.1, 112.3], "iao_charge": -0.03, "iao_charge_in_the_clean_stack": 0.0}, {"atom": "Si160", "bonds_angstrom": {"H241": 1.479, "Si149": 2.336, "Si164": 2.338, "Si170": 2.349}, "bond_angles_degrees": [104.2, 104.5, 110.2, 111.8, 111.9, 113.6], "iao_charge": 0.1, "iao_charge_in_the_clean_stack": 0.0}, {"atom": "Si155", "bonds_angstrom": {"H242": 1.48, "Si148": 2.336, "Si168": 2.338, "Si165": 2.351}, "bond_angles_degrees": [104.1, 104.5, 110.4, 111.8, 111.9, 113.6], "iao_charge": 0.1, "iao_charge_in_the_clean_stack": 0.0}, {"atom": "Si140", "bonds_angstrom": {"H243": 1.481, "Si130": 2.334, "Si125": 2.342, "Si150": 2.349}, "bond_angles_degrees": [103.8, 104.1, 110.5, 111.2, 112.3, 114.4], "iao_charge": 0.1, "iao_charge_in_the_clean_stack": 0.0}], "distances_across_the_defect_angstrom": {"Si135–Si155": 4.05, "Si135–Si160": 4.05, "Si135–Si140": 4.06, "Si160–Si155": 4.14, "Si155–Si140": 4.16, "Si160–Si140": 4.16}, "new_bonds_angstrom": {"Si140–H243": 1.48, "Si155–H242": 1.48, "Si160–H241": 1.48}, "largest_move_of_a_host_atom_angstrom": {"within 5 Å": 0.18, "beyond": 0.04}, "hirshfeld_spins": {"Si135": 0.49}, "hyperfine_couplings_MHz": [{"atom": "Si135", "isotope": "Si-29", "isotropic": -284.1, "principal_values": [-416.1, -218.2, -218.1]}, {"atom": "Si137", "isotope": "Si-29", "isotropic": -34.0, "principal_values": [-43.7, -29.8, -28.6]}, {"atom": "Si118", "isotope": "Si-29", "isotropic": -32.6, "principal_values": [-42.5, -28.2, -27.1]}, {"atom": "Si140", "isotope": "Si-29", "isotropic": -11.1, "principal_values": [-14.7, -9.5, -9.1]}], "localised_orbitals": [{"eV": -0.23, "spin": "up", "filling": 1.0, "share_on_the_near_atoms": 0.38, "largest_shares": {"Si135": 0.17, "Si114": 0.03, "Si118": 0.03, "Si124": 0.03}}, {"eV": 0.96, "spin": "down", "filling": 0.0, "share_on_the_near_atoms": 0.4, "largest_shares": {"Si135": 0.19, "Si128": 0.03}}], "included_correction_for_periodic_images_eV": 0.0, "near_atoms_angstrom": {"H241": [0.04, -0.93, 0.47], "H242": [-0.54, 0.77, 0.46], "H243": [0.61, 0.2, -0.85], "Si160": [0.51, -2.01, 1.37], "Si155": [-0.81, 1.91, 1.37], "Si140": [1.83, 0.62, -1.57], "Si135": [-2.02, -0.67, -1.5], "Si150": [3.55, 1.18, -0.08], "Si165": [1.1, 2.4, 2.66], "Si170": [2.32, -1.26, 2.66], "Si149": [1.12, -3.74, -0.07], "Si148": [-1.35, 3.67, -0.07], "Si164": [-1.36, -2.51, 2.69], "Si130": [2.41, -1.27, -2.82], "Si125": [1.13, 2.45, -2.85], "Si168": [-2.59, 1.2, 2.7], "Si147": [-3.77, -1.24, -0.06], "Si128": [-2.53, 1.2, -2.8], "Si124": [-1.33, -2.49, -2.79], "Si139": [-0.73, -4.3, -1.42], "Si138": [-3.16, 3.01, -1.43], "Ge120": [0.53, -1.87, -4.16], "Si115": [-0.72, 1.83, -4.17]}}, {"charge": "−1", "net_spin_moment_mu_B": 0, "atoms": [{"atom": "H241", "bonds_angstrom": {"Si135": 1.479}, "iao_charge": -0.07}, {"atom": "H242", "bonds_angstrom": {"Si155": 1.479}, "iao_charge": -0.07}, {"atom": "H243", "bonds_angstrom": {"Si160": 1.479}, "iao_charge": -0.07}, {"atom": "Si135", "bonds_angstrom": {"H241": 1.479, "Si124": 2.339, "Si128": 2.341, "Si147": 2.344}, "bond_angles_degrees": [103.9, 104.4, 110.8, 112.1, 112.1, 112.9], "iao_charge": 0.09, "iao_charge_in_the_clean_stack": 0.0}, {"atom": "Si160", "bonds_angstrom": {"H243": 1.479, "Si149": 2.338, "Si170": 2.339, "Si164": 2.343}, "bond_angles_degrees": [103.9, 104.3, 110.3, 112.3, 112.6, 112.7], "iao_charge": 0.09, "iao_charge_in_the_clean_stack": 0.0}, {"atom": "Si155", "bonds_angstrom": {"H242": 1.479, "Si148": 2.338, "Si165": 2.34, "Si168": 2.343}, "bond_angles_degrees": [104.1, 104.2, 110.2, 112.4, 112.6, 112.6], "iao_charge": 0.09, "iao_charge_in_the_clean_stack": 0.0}, {"atom": "Si140", "bonds_angstrom": {"Si130": 2.344, "Si150": 2.348, "Si125": 2.355}, "bond_angles_degrees": [102.6, 104.3, 104.5], "iao_charge": -0.29, "iao_charge_in_the_clean_stack": 0.0}], "distances_across_the_defect_angstrom": {"Si155–Si140": 3.82, "Si135–Si140": 3.83, "Si160–Si140": 3.83, "Si160–Si155": 4.13, "Si135–Si155": 4.13, "Si135–Si160": 4.13}, "new_bonds_angstrom": {"Si135–H241": 1.48, "Si155–H242": 1.48, "Si160–H243": 1.48}, "largest_move_of_a_host_atom_angstrom": {"within 5 Å": 0.2, "beyond": 0.03}, "localised_orbitals": [{"eV": 0.38, "spin": "both", "filling": 1.0, "share_on_the_near_atoms": 0.66, "largest_shares": {"Si140": 0.3, "Si125": 0.05, "Si150": 0.05, "Si130": 0.05}}], "included_correction_for_periodic_images_eV": 0.03}], "hydrogen's_vibrations_in_r²SCAN": {"charge": "0", "stretches_with_only_that_bond's_atoms_moving_per_cm": [{"bond": "Si140–H243", "length_angstrom": 1.48, "with_H": {"harmonic": 2215, "anharmonic_fundamental": 2130}, "with_D": {"harmonic": 1594, "anharmonic_fundamental": 1550}}], "harmonic_modes_of_its_H_with_all_other_atoms_held_per_cm": [494, 498, 522, 589, 644, 647, 2170, 2180, 2226], "their_zero_point_energy_eV": {"H": 0.618, "D": 0.437}}, "higher_forms_with_the_passivant": {"charge +1": {"r²SCAN": [{"eV_higher": 0.03, "net_spin_moment_mu_B": 0, "new_bonds_angstrom": {"Si135–H241": 1.48, "Si155–H243": 1.48, "Si160–H242": 1.48}}]}}, "run_times": ["r²SCAN relaxation in our DFT code, 93 runs (239 to 241 atoms): 38 to 1,986 s each on 16 vCPUs (AMD EPYC, Intel Xeon).", "search of the defect's forms with the learned potential PET-MAD, 6 runs (239 to 242 atoms): 213 to 493 s each on 16 vCPUs (AMD EPYC).", "r²SCAN single point with a search for lower states in our DFT code, 9 runs (239 to 241 atoms): 111 to 829 s each on 16 vCPUs (AMD EPYC, Intel Xeon).", "r²SCAN rough single points on the proposed forms in our DFT code, 16 runs (239 to 242 atoms): 69 to 250 s each on 16 vCPUs (AMD EPYC, AMD EPYC 9755, Intel Xeon).", "relaxations with a learned potential, and not DFT, 22 runs (239 to 242 atoms): 4 to 13 s each on one shared H100.", "HSE06 relaxation in our DFT code, 9 runs (239 to 240 atoms): 13 to 41 s each on one H200.", "HSE06 single point with a search for lower states in our DFT code, 9 runs (239 to 241 atoms): 33 to 47 s each on one H200.", "HISS single point with a search for lower states in our DFT code, 6 runs (239 to 240 atoms): 48 to 101 s each on one H200.", "TASK single point with a search for lower states in our DFT code, 6 runs (239 to 240 atoms): 140 to 514 s each on 16 vCPUs (AMD EPYC, Intel Xeon).", "r²SCAN relaxation in our DFT code, 30 runs (242 atoms): 10 to 19 s each on one H100.", "r²SCAN single point with a search for lower states in our DFT code, 3 runs (242 atoms): 12 to 20 s each on one H100.", "HSE06 relaxation in our DFT code, 5 runs (242 atoms): 18 to 27 s each on one H100.", "HSE06 single point with a search for lower states in our DFT code, 3 runs (242 atoms): 39 to 46 s each on one H100.", "HISS single point with a search for lower states in our DFT code, 3 runs (242 atoms): 53 to 78 s each on one H100.", "TASK single point with a search for lower states in our DFT code, 3 runs (242 atoms): 12 to 20 s each on one H100.", "r²SCAN displacements of hydrogen in our DFT code (242 atoms): 3,069 s on 16 vCPUs (AMD EPYC 9755).", "HSE06 relaxation in our DFT code, 2 runs (241 atoms): 200 to 261 s each on 16 vCPUs (AMD EPYC).", "HSE06 relaxation in our DFT code, 2 runs (241 atoms): 373 to 400 s each on 32 vCPUs (AMD EPYC)."]}